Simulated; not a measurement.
{"formula": "Cu3Ag2Au4", "space_group": "C2/m", "property": "electric field gradients and quadrupole couplings", "method": {"name": "r²SCAN", "program": "dft", "known_error": "These runs use's own PAW data, which differ from the ground state's."}, "notes": ["The gradients are for atoms at rest. Vzz is the tensor's principal value of largest size. A coupling is the size of eQVzz/h, for the isotope's tabulated quadrupole moment Q (Stone, IAEA, INDC(NDS)-0833, 2021). A site's number counts its element's sites in the structure's order.", "Spin–orbit coupling is left out, which can move the gradients at and beside Au. In our tests it moved some heavy elements' by next to nothing, and Bi's in Bi₂Se₃ by over half."], "caution": "Some of these results are doubtful; see the notes after them.", "values": {"sites": {"Cu1": {"Vzz_1e21_V_per_m2": -0.77, "asymmetry": 0.77, "isotope": "63Cu", "quadrupole_coupling_size_MHz": 4.07, "highest_NQR_line_MHz": 2.23}, "Cu2": {"Vzz_1e21_V_per_m2": 0.47, "asymmetry": 0.27, "isotope": "63Cu", "quadrupole_coupling_size_MHz": 2.48, "highest_NQR_line_MHz": 1.26}, "Ag": {"Vzz_1e21_V_per_m2": 2.56, "asymmetry": 0.83}, "Au1": {"Vzz_1e21_V_per_m2": 3.09, "asymmetry": 0.33, "Vzz_axis": "along its bonds to Ag and Cu", "isotope": "197Au", "quadrupole_coupling_size_MHz": 40.9, "highest_NQR_line_MHz": 20.8}, "Au2": {"Vzz_1e21_V_per_m2": 6.23, "asymmetry": 0.11, "Vzz_axis": "at 42° to its shortest bond (to Cu)", "isotope": "197Au", "quadrupole_coupling_size_MHz": 82.4, "highest_NQR_line_MHz": 41.3}}}, "structure": {"cell": {"a": 8.874, "b": 4.081, "c": 8.289, "beta": 111.23}, "sites": [["Cu", "2a", 0, 0, 0], ["Cu", "4i", 0.346, 0, 0.4454], ["Ag", "4i", 0.319, 0, 0.7647], ["Au", "4i", 0.0231, 0, 0.3429], ["Au", "4i", 0.3384, 0, 0.1133]], "relaxed_in": "r²SCAN", "starting_structure": "a calculated one from the Alexandria database"}, "ground_state": {"method": "r²SCAN", "program": "dft", "energy_above_hull_meV_per_atom": 49, "magnetic_order": "none"}, "notes_on_the_results": {"notes": ["By Löwdin's projections in the DFT code, Au1's d orbitals hold 9.77 electrons, and dxy + dx²−y² − (dxz + dyz)/2 − dz² is 0.00, with z along the axis of Vzz; Au2's d orbitals hold 9.78 electrons, and dxy + dx²−y² − (dxz + dyz)/2 − dz² is −0.01, with z along the axis of Vzz. These counts move charge from anions to cations, so they compare only between sites with like neighbours, and to about 0.03 electron. A positive imbalance makes Vzz more positive, but uneven p orbitals, which aren't counted, often outweigh it.", "The gradient at Au1 and Au2 is less sure than the known error says. Those of linear gold(I) were 11 to 38% too small, and those of square-planar gold(III) up to 1.9 mm/s off, most of all where the measured one is near zero.", "At Cu1, Cu2 and Ag, a coarser mesh of k-points may change the gradient by up to a quarter, or by 0.04 × 10²¹ V/m² where it is small.", "Where the asymmetry is near 1, Vzz's sign and axis say little."]}, "run_times": {"this_property": ["r²SCAN single point with electric field gradients (9 atoms, 2,880 k-points): 44 s on 16 vCPUs (Intel Xeon).", "r²SCAN single point with electric field gradients on a coarser k-mesh as a check (9 atoms, 1,512 k-points): 26 s on 16 vCPUs (Intel Xeon).", "r²SCAN single point (9 atoms, 675 k-points): 24 s on 16 vCPUs (AMD EPYC).", "Together these used 25 vCPU-minutes."]}}